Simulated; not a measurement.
{"formula": "Al4SnSe7", "space_group": "Pmn2_1", "property": "Bader charges", "method": {"name": "r²SCAN+rVV10, with Bader's analysis of the density", "program": "our DFT code", "known_error": "In our tests on over 100 crystals, our DFT code's and VASP's mean charges of an element differed by 0.01 e in the median, and by about 0.3 e at most, in perchlorates, where our DFT code's match a calculation with all the electrons."}, "notes": ["Sites are numbered by element in the order of the structure's list, and are given only where an element's atoms differ by 0.05 e or more.", "A Bader charge is not an oxidation state: in a salt it's usually smaller, and in an alloy it also counts how the atoms share the space.", "Our own script averages the atoms' charges, and gives any maximum of the density on a bond between two like atoms of a non-metal or metalloid to those atoms.", "The values leave out spin–orbit coupling.", "The remaining notes are on the crystal's structure and ground state.", "The crystal lies 19 meV per atom above another structure of this formula, one built by analogy with a form of Ga₄SnSe₇, in space group Pc.", "The gap in r²SCAN+rVV10 is typically 20 to 30% too narrow, by our tests."], "values": {"mean_charges_e": {"Al": 2.22, "Sn": 0.97, "Se": -1.41}, "charges_of_unlike_sites_e": {"Se1": -1.34, "Se2": -1.3, "Se3": -1.43, "Se4": -1.53}, "mean_basin_volumes_Å3": {"Al": 6.2, "Sn": 32.4, "Se": 37.4}}, "structure": {"cell": {"a": 15.427, "b": 6.623, "c": 6.251}, "sites": [["Al", "4b", 0.1236, 0.1591, 0], ["Al", "4b", 0.2464, 0.6798, 0.0075], ["Sn", "2a", 0, 0.4758, 0.5405], ["Se", "2a", 0, 0.3591, 0.1001], ["Se", "4b", 0.1187, 0.1688, 0.6123], ["Se", "4b", 0.1191, 0.8287, 0.1267], ["Se", "4b", 0.2452, 0.6709, 0.6176]], "relaxed_in": "r²SCAN+rVV10", "starting_structure": "a calculated one from the Alexandria database"}, "ground_state": {"method": "r²SCAN+rVV10", "program": "our DFT code", "energy_above_hull_meV_per_atom": 19, "magnetic_order": "none"}, "run_times": {"this_property": ["Our DFT code, r²SCAN+rVV10 single point with Bader charges (24 atoms, 60 k-points): 33 s on 16 vCPUs (AMD EPYC)."]}}